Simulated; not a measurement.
{"formula": "Ca2ZnFeSi4O12", "space_group": "C2", "property": "magnetic ground state among collinear orders", "method": {"name": "r²SCAN+U (U = 2.5 eV on Fe)", "program": "dft", "known_error": "On oxides and halides with a U in our tests, it told rightly whether a magnet has a net moment or is an antiferromagnet in 158 of 184, missed measured ordered moments by 0.3 μB on average, and gave an order to 10 of 11 that really have none. Its competing phases and elements may have used one too. Put on one zero, their energies agreed within 0.13 meV per atom in nine of ten, but about one magnetic run in fifty ended in another state."}, "notes": ["The moments are spins alone, and a site's is that within a sphere whose radius is about 0.4 of its atom's shortest bond.", "In our tests on oxides, the gap in r²SCAN with a U missed measured ones by 0.5 eV on average, and was about as often too wide as too narrow."], "caution": "Some of these results are doubtful; see the notes after them.", "values": {"magnetic_order": "antiferromagnetic", "kind_of_order_is_decided_in_this_method": true, "net_moment_μB_per_formula_unit": 0.0, "site_moments_μB": {"Fe": [3.48, -3.48]}, "list_of_orders": [{"order": "the ground state's order (spins opposed in none of the Fe–Fe pairs at 5.26 Å and all at 6.66 Å)", "energy_meV_per_magnetic_atom": -0.6}, {"order": "spins opposed in all of the Fe–Fe pairs at 5.26 Å and all at 6.66 Å", "energy_meV_per_magnetic_atom": -0.5}, {"order": "spins opposed in none of the Fe–Fe pairs at 5.26 Å and half at 6.66 Å", "energy_meV_per_magnetic_atom": -0.3}, {"order": "spins opposed in all of the Fe–Fe pairs at 5.26 Å and half at 6.66 Å", "energy_meV_per_magnetic_atom": -0.2}, {"order": "parallel spins", "energy_meV_per_magnetic_atom": 0}]}, "structure": {"cell": {"a": 9.825, "b": 8.993, "c": 5.261, "beta": 105.33}, "sites": [["Ca", "2a", 0, 0, 0], ["Ca", "2b", 0, 0.5988, 0.5], ["Zn", "2a", 0, 0.3922, 0], ["Fe", "2b", 0, 0.2059, 0.5], ["Si", "4c", 0.2124, 0.705, 0.0168], ["Si", "4c", 0.2131, 0.89, 0.5185], ["O", "4c", 0.1174, 0.3891, 0.3956], ["O", "4c", 0.1186, 0.2093, 0.9032], ["O", "4c", 0.138, 0.5495, 0.9254], ["O", "4c", 0.1377, 0.0445, 0.427], ["O", "4c", 0.1491, 0.8165, 0.7543], ["O", "4c", 0.1509, 0.7782, 0.2561]], "relaxed_in": "r²SCAN+U (U = 2.5 eV on Fe)", "starting_structure": "a calculated one from the Materials Project"}, "ground_state": {"method": "r²SCAN+U", "program": "dft", "energy_above_hull_meV_per_atom": 6}, "notes_on_the_results": {"notes": ["By their coarse meshes of k-points, the list's energies can be several meV off.", "The lowest orders that were compared lie within 1 meV per magnetic atom of each other, so in this method the crystal would order only below about 10 K, if at all, unless other pairs of spins couple more strongly.", "Spins are parallel out to 5.26 Å, and opposed in all of the Fe–Fe pairs at 6.66 Å and in all at 7.64 Å. The spins form alternating (100) layers, 4.7 Å apart.", "This is the lowest state found from seven collinear starts. The list's distances and energies, per Fe, are from rougher runs with fewer k-points, on the structure relaxed from parallel spins. With the full k-points, and relaxed only where that promised a gain, this state lies 0.6 meV per Fe below parallel spins. Relaxing this order promised next to no gain, so its structure is the one to which the parallel start relaxed. The list leaves out further states, from +0.1 up.", "The electrons with a U may settle in several states, and this is the lowest that a search found in this cell."]}}